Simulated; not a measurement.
{"formula": "Y5Zn", "space_group": "P4/mmm", "property": "a calculation that gave no result", "of": {"calculation": "the spins' linear response", "settings": {"transition": "Néel", "functional": "r2SCAN"}}, "method": {"name": "the spins' linear response, for the crystal as relaxed in r²SCAN", "program": "dft"}, "notes": ["The remaining notes are on the crystal's structure and ground state.", "r²SCAN can give a metal moments that are too large, or that the real one lacks, and can choose the wrong order."], "structure": {"cell": {"a": 3.643, "c": 13.527}, "sites": [["Y", "1a", 0, 0, 0], ["Y", "2g", 0, 0, 0.3705], ["Y", "2h", 0.5, 0.5, 0.1869], ["Zn", "1d", 0.5, 0.5, 0.5]], "relaxed_in": "r²SCAN", "starting_structure": "a calculated one from the Alexandria database"}, "ground_state": {"method": "r²SCAN", "program": "dft", "energy_above_hull_meV_per_atom": 51, "magnetic_order": "antiferromagnetic"}, "notes_on_the_results": {"notes": ["The calculation in r²SCAN gave no ordering temperature. The response couldn't be completed, as happens where a moment dies on the finer mesh or the state is unstable, so there are no values."]}, "run_times": {"this_calculation": ["r²SCAN single point (12 atoms, 64 k-points, spin-polarised, light settings): 18 s on 4 vCPUs (AMD EPYC).", "r²SCAN single point with exchange couplings, stopped by an error (12 atoms, 242 k-points, spin-polarised): 40 s on 16 vCPUs (AMD EPYC).", "Together these used 12 vCPU-minutes."]}}